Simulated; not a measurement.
{"formula": "BaAgAs", "space_group": "P6_3/mmc", "property": "point defect", "of": {"defect": "interstitial Ag"}, "method": {"name": "r²SCAN+rVV10 supercell at one k-point, searched from several starting structures in PBEsol, corrected for its size, and set against HSE06's band edges", "program": "VASP 6.6.1, with our DFT code for the band edges and the permittivity, and pydefect 0.10.1 for the correction"}, "notes": ["Where Ag has a partly filled d or f shell, its levels are less sure, since r²SCAN misplaces such a shell."], "caution": "Some of these results are doubtful; see the notes after them.", "values": {"host_band_gap_eV": 0.69, "stable_charges": [1, -1], "further_charges_may_be_stable": true, "transition_levels": [{"charges": "+1/-1", "above_valence_band_eV": 0.39, "below_conduction_band_eV": 0.3}], "formation_energy_with_fermi_level_at_valence_band_top_eV": {"+1": 2.02, "0": 2.47, "-1": 2.81, "-2": 3.92}, "formation_energy_with_fermi_level_in_mid_gap_eV": 2.37, "growth_for_these_energies": {"favours_the_defect": "most", "chemical_potentials_from_elements_at_0_K_eV": {"Ag": 0.0}, "in_equilibrium_with": ["elemental Ag"]}, "opposite_growth": {"chemical_potentials_from_elements_at_0_K_eV": {"Ag": -0.23}, "in_equilibrium_with": ["solid Ba₅As₄ (structure by analogy)", "solid Ba₃As₄ (structure by analogy)"], "adds_to_formation_energy_eV": 0.24}, "capture_of_a_carrier": {"charge_before": 0, "captures": "electron", "zero_phonon_line_eV": 0.35, "relaxation_energy_eV": 0.22, "mean_phonon_energy_meV": 11, "huang_rhys_factor": 21.1, "classical_barrier_to_nonradiative_capture_eV": 0.02, "emission_peak_if_radiative_eV": null, "emission_width_at_300_K_eV": null}}, "structure": {"cell": {"a": 4.607, "c": 8.91}, "sites": [["Ba", "2a", 0, 0, 0], ["Ag", "2c", "1/3", "2/3", 0.25], ["As", "2d", "1/3", "2/3", 0.75]], "relaxed_in": "r²SCAN+rVV10", "starting_structure": "a measured one from the Crystallography Open Database"}, "ground_state": {"method": "r²SCAN+rVV10", "program": "our DFT code", "energy_above_hull_meV_per_atom": 0, "magnetic_order": "none"}, "notes_on_the_results": {"notes": ["Charges from +3 to −3 were calculated, in a supercell of 48 atoms whose images lie 12.0 Å apart. There, at one mean-value k-point, away from Γ, VASP relaxed 14 defect structures with PBEsol, and then, with r²SCAN+rVV10, the best at each charge that the defect held. A relaxation stops, often at its first step in the second functional, once it is predicted to gain under 4 meV more in the first or 8 meV in the second, and that gain is counted. One that runs out of steps may have up to 50 meV left. The size correction (after Kumagai and Oba) uses a static permittivity of 20 to 22 by axis, from our DFT code's perturbation theory with r²SCAN. That functional gives this crystal a direct gap of only 0.41 eV, so the permittivity is a rough one, from a coarse k-mesh that avoids the points of high symmetry.", "Aligned by the mean electrostatic potential, HSE06's valence-band top lies 0.20 eV below r²SCAN+rVV10's, and its conduction-band bottom 0.19 eV above r²SCAN+rVV10's, whose gap is 0.30 eV with the supercell's settings. Unless it is said below, a deep level stays put while those edges move, so its depth changes by that edge's shift.", "The level (+1/−1) takes more than one electron at once, but there the charge 0 lies 0.05 eV higher, so near that a negative U isn't shown.", "At a charge of +1, it has 2 As at 2.54 to 2.60 Å, 2 Ag at 2.70 to 2.73 Å and 2 Ba at 2.89 Å. At a charge of −1, it has 1 As at 2.45 Å and 3 Ag at 2.69 to 2.97 Å, and one As atom has moved 1.1 Å away from it.", "At a charge of 0 the defect can capture an electron from the conduction-band bottom, which frees 0.35 eV. The atoms then move, by 5.0 amu^½ Å in mass-weighted distance, and give 0.22 eV to phonons, so the emission peaks at 0.13 eV. Of that relaxation, 0.07 eV is the correction for the cell's size, mostly for the ions' polarisation beyond it. The motion and its forces are only those within the cell. By the forces that set off that motion, the phonons' mean energy is 11 meV, and so the Huang–Rhys factor is 21. That makes the band 0.11 eV wide at half its height in the cold, and 0.26 eV at 300 K. The two states' parabolas cross 0.02 eV up, which is the classical barrier to capture without light. Any error in HSE06's gap passes into these energies. This capture is at the level (0/−1), 0.34 eV above the valence-band top and 0.35 eV below the conduction-band bottom. That isn't among the levels above, since the state at a charge of 0 misses being stable by 0.05 eV where it comes nearest. In that state, with one unpaired electron and 39% of the atoms' spin on two Ag, it has 1 As at 2.42 Å and 1 Ag at 2.66 Å, and one As atom has moved 0.8 Å away from it. Stiff modes rule the phonons' mean energy, so the Huang–Rhys factor is a lower bound. By these energies so much of what the capture frees goes to phonons that it would hardly give light, so its peak and width are only for information. In our tests in GaN, this method's emission peaks were 0.15 to 0.9 eV too low.", "With the Fermi level at the valence-band top, the formation energy is 5.24 eV at a charge of −3. By these runs that charge is never stable, and in a larger cell the defect may not keep it.", "At a charge of −2, where it isn't stable, the last carriers may be the band's own, which only so small a cell holds near the defect. Each charge's spin was chosen at a k-point that splits degenerate levels, and in PBEsol unless another came close there, so a higher one may be the true one. Only its likeliest places were calculated, so a lower one may have been missed. Only the nearest neighbours are listed, so longer bonds may be left out.", "The remaining notes are on the crystal's structure and ground state.", "In r²SCAN+rVV10, a gap as narrow as this crystal's is often half the real one, or less."], "on_the_method": {"known_error": "This sort of defect wasn't checked systematically, but donors' levels deeper than 0.1 eV were 0.4 eV from measured ones on average, and anion vacancies' 0.6 eV; formation energies were 0.5 eV off for Schottky and Frenkel pairs, nearly all in halides, and a like calculation of neutral oxygen vacancies was 0.8 eV off."}}, "run_times": {"this_property": ["Our DFT code, r²SCAN single point, 2 runs (6 atoms): 6 s (75 k-points) and 8 s (320 k-points) on 4 vCPUs (AMD EPYC).", "Our DFT code, r²SCAN single point with band energies, 2 runs (6 atoms, 196 k-points): 8 s (bands at 3 k-points) and 19 s (bands at 76 k-points) on 4 vCPUs (AMD EPYC).", "Our DFT code, HSE06 single point (6 atoms, 108 k-points): 23 s on 16 vCPUs (Intel Xeon).", "Our DFT code, r²SCAN single point with band energies (6 atoms, 196 k-points, bands at 4 k-points): 10 s on 4 vCPUs (Intel Xeon).", "Our DFT code, r²SCAN DFPT permittivity and Born charges with their ground state (6 atoms, 75 k-points): 5.0 min on 4 vCPUs (Intel Xeon).", "Our DFT code, r²SCAN DFPT Γ-point phonons with their ground state (6 atoms, 75 k-points): 16 min on 4 vCPUs (Intel Xeon).", "pydefect, finite-size charge corrections, 18 runs: 2 to 4 s each on 4 vCPUs, summing to 39 s.", "Its runs, timed or not, include those on the perfect crystal, and any on an element, but not those behind its hull of competing phases."]}}